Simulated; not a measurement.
{"formula": "Sn", "space_group": "Fd-3m", "property": "lattice thermal conductivity", "of": {"temperature_K": 300}, "method": {"name": "the phonons' Boltzmann equation with three-phonon, four-phonon and isotope scattering but none by electrons, and wave-like tunnelling between branches, on forces from r²SCAN", "program": "The DFT code, phono3py 4.13 and FourPhonon 1.3, with our own scripts for the force constants", "known_error": "In our test of r²SCAN near 300 K on 44 crystals that are bonded in three dimensions, it lay typically 13% above single crystals' measured values and 50% above polycrystals', and one in ten was off by a factor of 2. None of those was a metal or a magnet, or held hydrogen."}, "notes": ["The conductivity is a mean over directions, for the perfect lattice as it is at 0 K, whether or not that survives to this temperature.", "The force constants were fitted to the forces in 72 randomly displaced supercells.", "In r²SCAN the crystal has no gap, or one of under 0.1 eV. Heat that electrons carry, which is most of a good metal's, is left out, and so is their scattering of phonons. In our test, InAs, InSb and black phosphorus, whose calculated gaps are under 0.1 eV, came within 13% of their measured conductivities. Cu, TiC and θ-TaN came within 15% of the lattice's part in published calculations that have that scattering, but W was 4 times as high. Al was about 2 to 3.5 times as high as published even without it.", "The strongest bonds set the cubic forces' share, which says little of a loosely held atom.", "The carriers' medians are weighted by the heat that each mode carries, and that of the free path needn't be the product of the other two. These medians follow whichever modes still carry the heat, so more scattering can raise them.", "Branches are counted from the lowest at each wavevector.", "The phonons' mesh has 9,261 wavevectors, and a listed mode's share of the heat is that of all its equivalent wavevectors together. The modes nearest Γ also stand for the longer waves that the mesh misses, so their shares, and those of the lowest frequencies, depend on the mesh. The four-phonon rates are sampled at random, so the lifetime and share of a mode that is scattered mostly that way can be far off.", "Tunnelling between branches is in the conductivity, and is left out of the shares of the heat and of the medians. Tunnelling isn't calculated again for any figure in grains, with one isotope or without four-phonon scattering.", "The grains' walls are taken to scatter every phonon.", "The heat capacity and the diffusivity too are the vibrations' alone.", "The supercells' electrons are smeared by 0.2 eV, which weakens any anomaly that comes from the Fermi surface.", "Wavevectors q are in the reciprocal axes of the conventional cell.", "The values leave out spin–orbit coupling."], "caution": "The crystal's structure or ground state is in some doubt; see the notes after the results.", "values": {"conductivity_W_per_m_K": 23, "isotopically_pure_conductivity_W_per_m_K": 25, "conductivity_in_100_nm_grains_W_per_m_K": 6.9, "lattice_thermal_diffusivity_mm2_per_s": 20, "isochoric_heat_capacity_MJ_per_m3_K": 1.13, "heat_carriers": {"median_free_path_nm": 520, "median_speed_km_per_s": 1.9, "median_lifetime_ps": 270, "percent_of_heat_capacity_that_carries_half_the_heat": 0.68}, "frequency_below_which_heat_is_carried_cm-1": {"50%": 28, "90%": 68}, "percent_of_heat_by_frequency_cm-1": {"0 to 20": 38, "20 to 40": 30, "40 to 60": 21, "60 to 80": 4, "80 to 100": 2, "100 to 120": 3, "over 120": 4}, "percent_of_heat_by_branch": {"1": 29, "2": 30, "3": 38, "4": 3, "5": 0, "6": 0}, "modes_that_carry_the_most_heat": [{"branch": 3, "at": "q = (1/21, 1/21, 1/21)", "equivalent_wavevectors": 8, "frequency_cm-1": 16, "speed_km_per_s": 3.8, "lifetime_ps": 1200, "percent_of_heat": 7.3}, {"branch": 3, "at": "q = (2/21, 0, 0)", "equivalent_wavevectors": 6, "frequency_cm-1": 17, "speed_km_per_s": 3.4, "lifetime_ps": 1800, "percent_of_heat": 6.2}, {"branch": 1, "at": "q = (1/21, 1/21, 1/21)", "equivalent_wavevectors": 8, "frequency_cm-1": 8, "speed_km_per_s": 1.8, "lifetime_ps": 3200, "percent_of_heat": 4.3}, {"branch": 2, "at": "q = (1/21, 1/21, 1/21)", "equivalent_wavevectors": 8, "frequency_cm-1": 8, "speed_km_per_s": 1.8, "lifetime_ps": 3200, "percent_of_heat": 4.3}, {"branch": 3, "at": "q = (1/7, 1/21, 1/21)", "equivalent_wavevectors": 24, "frequency_cm-1": 29, "speed_km_per_s": 3.6, "lifetime_ps": 300, "percent_of_heat": 3.3}, {"branch": 3, "at": "q = (2/21, 2/21, 0)", "equivalent_wavevectors": 12, "frequency_cm-1": 25, "speed_km_per_s": 3.6, "lifetime_ps": 450, "percent_of_heat": 2.7}, {"branch": 1, "at": "q = (1/7, 1/21, 1/21)", "equivalent_wavevectors": 24, "frequency_cm-1": 16, "speed_km_per_s": 2.1, "lifetime_ps": 640, "percent_of_heat": 2.4}, {"branch": 1, "at": "q = (2/21, 2/21, 0)", "equivalent_wavevectors": 12, "frequency_cm-1": 12, "speed_km_per_s": 1.6, "lifetime_ps": 1800, "percent_of_heat": 2.2}], "heat_capacity_weighted_anharmonic_linewidth_percent_of_frequency": 0.74, "cubic_forces_at_classical_thermal_displacements_percent_of_harmonic": 18, "four_phonon_percent_of_heat_carrying_phonons_scattering": 19, "tunnelling_percent_of_conductivity": 1}, "measured": ["Measured on Sn (β (white tin), I41/amd): thermal conductivity 0.64 W/(cm K), or 64 W/(m K).", "Measured on Sn (white, I41/amd): thermal conductivity 65.7 W/(m K) (293 K).", "Measured on Sn (β, I41/amd): thermal conductivity 62.8 W/(m K) (273.15 K)."], "structure": {"origin_choice": 2, "cell": {"a": 6.566}, "sites": [["Sn", "8a", 0.125, 0.125, 0.125]], "relaxed_in": "r²SCAN", "starting_structure": "a measured one from the Crystallography Open Database"}, "ground_state": {"method": "r²SCAN", "program": "dft", "energy_above_hull_meV_per_atom": 0, "magnetic_order": "none"}, "notes_on_the_results": {"notes": ["The conductivity would be 25% higher without four-phonon scattering, and 2% lower in the relaxation-time approximation.", "Our own correction for the longest sound waves, which phono3py's mesh samples poorly, gives 12% of the conductivity.", "A separate calculation of its harmonic spectrum, by frozen waves, found no imaginary mode at its own wavevectors.", "The remaining notes are on the crystal's structure and ground state.", "The ground state's bands, in r²SCAN, touch or overlap only slightly, and that functional can close a real gap."]}, "run_times": {"this_property": ["Drawing of randomly displaced supercells: 1 s on 4 vCPUs (AMD EPYC).", "r²SCAN single point, 74 runs: from 10 s (16 atoms, 36 k-points) to 70 s (30 atoms, 48 k-points) on 16 vCPUs, summing to 35 min.", "r²SCAN single point, 2 runs (18 atoms, 24 k-points): 31 to 32 s each on 4 vCPUs (AMD EPYC).", "phono3py and FourPhonon, phonon Boltzmann transport with three-phonon scattering and randomly sampled four-phonon processes, after a fit of force constants to given forces (2 atoms, 9,261 three-phonon q-points): 93 s on 16 vCPUs (AMD EPYC).", "Together these used 9.7 vCPU-hours."]}}